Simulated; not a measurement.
{"formula": "Pb2EuI6", "space_group": "R-3m", "property": "Bader charges", "method": {"name": "r²SCAN+rVV10, with Bader's analysis of the density", "program": "our DFT code", "known_error": "In our tests on over 100 crystals, our DFT code's and VASP's mean charges of an element differed by 0.01 e in the median, and by about 0.3 e at most, in perchlorates, where our DFT code's match a calculation with all the electrons."}, "notes": ["Sites are numbered by element in the order of the structure's list, and are given only where an element's atoms differ by 0.05 e or more.", "A Bader charge is not an oxidation state: in a salt it's usually smaller, and in an alloy it also counts how the atoms share the space.", "Our own script averages the atoms' charges, and gives any maximum of the density on a bond between two like atoms of a non-metal or metalloid to those atoms.", "The values leave out spin–orbit coupling.", "The remaining notes are on the crystal's structure and ground state.", "r²SCAN can make the volume of a compound of divalent Eu 5% too small.", "r²SCAN puts europium's filled 4f states too high, so the real gap may be much wider than r²SCAN's.", "With spin–orbit coupling a gap in r²SCAN+rVV10 is usually too narrow, so it needn't be nearer the real one than the gap without.", "r²SCAN+rVV10 can choose the wrong magnetic order, or give one to a crystal that really has none."], "caution": "The crystal's structure or ground state is in some doubt; see the notes after the results.", "values": {"mean_charges_e": {"Pb": 1.0, "Eu": 1.46, "I": -0.58}, "charges_of_unlike_sites_e": {"I1": -0.5, "I2": -0.5, "I3": -0.73}, "mean_basin_volumes_Å3": {"Pb": 26.9, "Eu": 21.9, "I": 50.9}}, "structure": {"cell": {"a": 4.59, "c": 63.323}, "sites": [["Pb", "6c", 0, 0, 0.4447], ["Eu", "3a", 0, 0, 0], ["I", "6c", 0, 0, 0.0819], ["I", "6c", 0, 0, 0.1926], ["I", "6c", 0, 0, 0.3042]], "relaxed_in": "r²SCAN+rVV10", "starting_structure": "a calculated one, made by putting other elements into a structure from the Materials Project or the Crystallography Open Database and relaxing it with the learned potential PET-OMat"}, "ground_state": {"method": "r²SCAN+rVV10", "program": "our DFT code", "energy_above_hull_meV_per_atom": 4, "magnetic_order": "ferromagnetic", "kind_of_order_is_decided_in_this_method": false}, "notes_on_the_results": {"notes": ["The remaining notes are on the crystal's structure and ground state.", "The magnetic order is undecided, since the lowest states are too close to rank with confidence."]}, "run_times": {"this_property": ["Our DFT code, r²SCAN+rVV10 single point with Bader charges (9 atoms, 128 k-points, spin-polarised): 17 s on 16 vCPUs (AMD EPYC)."]}}